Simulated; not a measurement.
{"formula": "C8H8Cl3N3O4S2", "space_group": "P-1", "property": "band gap", "method": {"name": "HSE06, without phonons or spin–orbit coupling, but for the values that name the coupling", "program": "dft", "known_error": "In our tests on crystals of molecules or rare-gas atoms, HSE06's gap was 2 to 4.6 eV narrower than our G₀W₀'s and 3.8 narrower than one measured band gap, though 0.3 above one edge of absorption."}, "notes": ["HSE06's band edges were sought on its k-mesh, at points where the ground state's bands lie at or near their edges, and where its own levels pointed to a narrower gap. So a place that symmetry doesn't fix is usually taken from those bands, and is only rough.", "Coordinates of k are in the reciprocal axes of the conventional cell."], "structure": {"cell": {"a": 8.277, "b": 8.798, "c": 9.506, "alpha": 91.94, "beta": 105.48, "gamma": 96.95}, "sites": [["C", "2i", 0.0072, 0.1778, 0.1221], ["C", "2i", 0.1487, 0.7559, 0.8593], ["C", "2i", 0.1766, 0.9837, 0.2446], ["C", "2i", 0.183, 0.8436, 0.3118], ["C", "2i", 0.3279, 0.056, 0.2201], ["C", "2i", 0.3319, 0.7806, 0.3505], ["C", "2i", 0.4787, 0.9961, 0.2676], ["C", "2i", 0.4837, 0.8572, 0.3323], ["H", "2i", 0.016, 0.8514, 0.9951], ["H", "2i", 0.0696, 0.0098, 0.7617], ["H", "2i", 0.0687, 0.7834, 0.3292], ["H", "2i", 0.1864, 0.327, 0.2739], ["H", "2i", 0.2571, 0.8458, 0.8881], ["H", "2i", 0.3237, 0.3294, 0.8294], ["H", "2i", 0.3995, 0.4564, 0.7212], ["H", "2i", 0.4049, 0.9409, 0.7429], ["O", "2i", 0.1967, 0.0948, 0.6375], ["O", "2i", 0.2794, 0.1879, 0.9759], ["O", "2i", 0.3015, 0.272, 0.4736], ["O", "2i", 0.4701, 0.3338, 0.1973], ["N", "2i", 0.0286, 0.0429, 0.2049], ["N", "2i", 0.1574, 0.2919, 0.1652], ["N", "2i", 0.3221, 0.359, 0.7263], ["S", "2i", 0.3219, 0.2265, 0.1318], ["S", "2i", 0.3206, 0.2153, 0.6163], ["Cl", "2i", 0.1194, 0.689, 0.6748], ["Cl", "2i", 0.1967, 0.6091, 0.9808], ["Cl", "2i", 0.3253, 0.6008, 0.4165]], "relaxed_in": "r²SCAN+rVV10", "starting_structure": "a measured one from the Crystallography Open Database"}, "values": {"band_gap_eV": 4.31, "gap_type": "indirect", "valence_top_at": "Γ", "conduction_bottom_at": "near k = (0.2, 0.28, 0.38)", "least_direct_gap_eV": 4.36, "least_direct_gap_at": "near k = (0.17, 0.21, 0.28)", "band_gap_with_spin_orbit_eV": 4.31}, "ground_state": {"method": "r²SCAN+rVV10", "program": "dft", "energy_above_hull_meV_per_atom": 288, "band_gap_eV": 3.52, "magnetic_order": "none"}, "notes_on_the_results": {"notes": ["Spin–orbit coupling doesn't change the gap in r²SCAN on this structure, and so is taken not to change HSE06's."]}, "run_times": {"this_property": ["HSE06 single point with band energies (56 atoms, 12 k-points, bands at 8 k-points): 55 s on 32 vCPUs (Intel Xeon).", "r²SCAN single point, 2 runs (56 atoms): 6 s (18 k-points) and 41 s (72 k-points) on 16 vCPUs.", "r²SCAN single point with band energies, 3 runs (56 atoms, 18 k-points): from 22 s (bands at 15 k-points) to 43 s (bands at 77 k-points) on 16 vCPUs (Intel Xeon), summing to 89 s.", "r²SCAN+SOC single point with band energies (56 atoms, 18 k-points, with a search for the band edges over many further k-points): 71 s on 16 vCPUs (Intel Xeon).", "Together these used 85 vCPU-minutes.", "Of these, the runs added for a study of the band edges with spin–orbit coupling (methods run: r²SCAN, r²SCAN+SOC) used 55 vCPU-minutes.", "A calculation may also rest on runs that weren't added for it."]}}